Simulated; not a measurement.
{"formula": "CaAg2HfF8", "space_group": "Pmmm", "property": "effective masses", "method": {"name": "r²SCAN without spin–orbit coupling or phonons, as the bare bands' conductivity masses, averaged over each edge's carriers at 300 K", "program": "Our DFT code and BoltzTraP2 26.3.1", "known_error": "We have no test on bands as narrow as its holes', whose masses depend strongly on the functional, and whose real carriers often hop as small polarons, while in our tests the electrons' masses of 12 semiconductors were 8% off HSE06's."}, "notes": ["A carrier's mass is the harmonic mean over directions.", "The distance to the next band is the least at one k-point, among the states within 0.1 eV of the edge.", "Values are capped at 50 mₑ. A heavier mass is only rough, and the interpolation's noise can make it far too light.", "Coordinates of k are in the reciprocal axes of the conventional cell.", "The remaining notes are on the crystal's structure and ground state.", "r²SCAN puts Cu's and Ag's filled d levels too high, so such a compound's gap is typically 1 to 2 eV too narrow, and can close."], "values": {"electron_mass_mₑ": 0.6, "electron_masses_by_direction_mₑ": {"along b": 0.53, "along c": 0.63, "along a": 0.66}, "electron_density_of_states_mass_mₑ": 0.6, "effective_density_of_conduction_states_at_300_K_per_cm3": 1.2e+19, "conduction_bottom_at": "Γ", "distance_to_the_next_conduction_band_eV": 1.49, "hole_mass_mₑ": 14, "hole_masses_by_direction_mₑ": {"along b": 5.6, "along a": 36, "along c": "over 50"}, "hole_density_of_states_mass_mₑ": 14, "effective_density_of_valence_states_at_300_K_per_cm3": 1.3e+21, "valence_top_at": "zone-boundary point k = (0.5, 0, 0.5)", "distance_to_the_next_valence_band_eV": 0.0}, "structure": {"cell": {"a": 3.716, "b": 5.876, "c": 7.596}, "sites": [["Ag", "2q", 0, 0, 0.2355], ["Ca", "1f", 0.5, 0.5, 0], ["Hf", "1h", 0.5, 0.5, 0.5], ["F", "2m", 0, 0.2725, 0], ["F", "2n", 0, 0.3044, 0.5], ["F", "4v", 0.5, 0.2898, 0.2826]], "relaxed_in": "r²SCAN", "starting_structure": "a calculated one from the Alexandria database"}, "ground_state": {"method": "r²SCAN", "program": "our DFT code", "energy_above_hull_meV_per_atom": 66, "magnetic_order": "none"}, "repeats": [{"of": "a calculation of effective masses", "report": ["Carrier masses, on the structure that our DFT code relaxed, by BoltzTraP2 on VASP's bands in r²SCAN without spin–orbit coupling, whose gap is 2.96 eV. They are averaged over the carriers in all of a band edge's valleys at 300 K, with one relaxation time. Below, k is in the reciprocal axes of the conventional cell.", "Electrons, whose edge lies at Γ: 0.53 mₑ along b, 0.64 along c and 0.67 along a, with a harmonic mean of 0.61. Their density-of-states mass, with all bands and valleys, is 0.60 mₑ. At the edge's own wavevector, the next band lies 1.52 eV higher. Among the states within 0.1 eV of the edge, that vertical distance falls to about 1.42 eV.", "Holes, whose edge lies at the zone-boundary point k = (0.5, 0, 0.5): 5.59 mₑ along b, 36.1 along a and 76 along c, with a harmonic mean of 13.7. Their density-of-states mass, with all bands and valleys, is 13.7 mₑ. At the edge's own wavevector, the next band lies 0.15 eV lower. Among the states within 0.1 eV of the edge, that vertical distance falls to zero.", "A mass over 50 mₑ is only rough, and the interpolation's noise can make it far too light.", "Each run chooses its own uniform k-mesh, which here has 320 points, so part of any difference from another run may be the mesh's."], "run_times": {"this_calculation": ["BoltzTraP2, band interpolation and Boltzmann transport (12 atoms, 7 bands, 335 irreducible k-points): 7 s on 4 vCPUs (AMD EPYC)."]}}], "notes_on_the_results": {"notes": ["Holes, whose edge lies at the zone-boundary point k = (0.5, 0, 0.5): 5.61 mₑ along b, 36.1 along a and 76 along c, with a harmonic mean of 13.7. Their density-of-states mass, with all bands and valleys, is 13.7 mₑ. At the edge's own wavevector, the next band lies 0.15 eV lower. Among the states within 0.1 eV of the edge, that vertical distance falls to zero."]}, "run_times": {"this_property": ["Our DFT code, r²SCAN single point with band energies, 2 runs (12 atoms, 48 k-points): 14 s (bands at 69 k-points) and 16 s (bands at 92 k-points) on 4 vCPUs (AMD EPYC).", "Our DFT code, r²SCAN single point with band energies, 3 runs (12 atoms, 48 k-points): from 8 s (bands at 214 k-points) to 10 s (bands at 320 k-points) on 16 vCPUs (AMD EPYC), summing to 28 s.", "BoltzTraP2, band interpolation and Boltzmann transport (12 atoms, 7 bands, 335 irreducible k-points): 4 s on 4 vCPUs (AMD EPYC).", "Together these used 9.7 vCPU-minutes."]}}